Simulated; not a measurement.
{"formula": "CsRbTc2O8", "space_group": "R-3m", "property": "relaxed structure and formation energy", "method": {"name": "r²SCAN", "program": "dft", "known_error": "On oxides and halides in our tests, it missed measured formation enthalpies by 0.07 eV per atom and volumes by 1% on average. Its competing phases and elements may have used any of our builds. Put on one zero, their energies agreed within 0.13 meV per atom in nine of ten, but about one magnetic run in fifty ended in another state."}, "notes": ["The hull is built from a list of measured and predicted phases of these elements, in the same method. Most of those were relaxed by a learned potential and then loosely by DFT, which in a few left the potential's cell as it was.", "In our tests the cohesive energies of 22 transition metals missed by 0.4 eV per atom on average, and a compound carries its elements' errors in proportion.", "The density takes Tc's mass number as 98.", "A label such as O1 counts that element's sites, in the structure's order.", "The formation energy is relative to bcc Cs, bcc Rb, hcp Tc and O₂ molecules.", "Our list of phases has no other structure of this formula, so none was compared.", "Technetium has no stable isotope, so this crystal is radioactive.", "The gap in r²SCAN is typically 20 to 30% too narrow, by our tests."], "structure": {"cell": {"a": 6.15, "c": 21.736}, "sites": [["Cs", "3a", 0, 0, 0], ["Rb", "3b", 0, 0, 0.5], ["Tc", "6c", 0, 0, 0.2362], ["O", "6c", 0, 0, 0.1569], ["O", "18h", 0.1514, 0.8486, 0.2626]], "relaxed_in": "r²SCAN", "before_relaxation": {"source": "a calculated one from the Alexandria database", "space_group": "C2/m", "cell": {"a": 11.357, "b": 6.481, "c": 7.889, "beta": 115.07}, "sites": [["Cs", "2a", 0, 0, 0], ["Rb", "2d", 0, 0.5, 0.5], ["Tc", "4i", 0.2245, 0, 0.6987], ["O", "4i", 0.152, 0, 0.4544], ["O", "4i", 0.393, 0, 0.779], ["O", "8j", 0.1752, 0.219, 0.7795]]}}, "values": {"formation_energy_eV_per_atom": -1.835, "energy_above_hull_meV_per_atom": 19, "cohesive_energy_eV_per_atom": 4.89, "band_gap_eV": 4.03, "gap_is_direct": false, "least_direct_gap_eV": 4.15, "density_g_per_cm3": 3.79, "volume_Å3_per_atom": 19.77, "magnetic_order": "none", "dimensions_of_bonding": 3, "is_polar": false, "nearest_neighbours_Å": {"Tc–O": 1.71, "Rb–O": 2.85, "Cs–O": 3.41}, "neighbours": {"Cs": "14 O (2 at 3.41 and 12 at 3.44 Å)", "Rb": "12 O (6 at 2.85 and 6 at 3.56 Å) [distorted RbO₁₂ icosahedron]", "Tc": "4 O (3 at 1.71 and 1 at 1.72 Å) [TcO₄ tetrahedron]", "O1": "1 Tc at 1.72 Å, 1 Cs at 3.41 Å and 3 Rb at 3.56 Å", "O2": "1 Tc at 1.71 Å, 1 Rb at 2.85 Å and 2 Cs at 3.44 Å"}, "shortest_distances_of_other_pairs_Å": {"Rb–Tc": 3.86}, "lowest_mixture_of_other_formulas": [{"formula": "CsTcO4", "space_group": "Pnma", "share_of_atoms": 0.5, "formation_energy_eV_per_atom": -1.86, "structure_is_from": "the Materials Project"}, {"formula": "RbTcO4", "space_group": "I4_1/a", "share_of_atoms": 0.5, "formation_energy_eV_per_atom": -1.848, "structure_is_from": "the Materials Project"}], "energy_above_that_mixture_meV_per_atom": 19}, "notes_on_the_results": {"notes": ["DFT reaches this structure both by itself and after a learned potential has taken the relaxation's first steps. No distortion of lower symmetry was looked for, except any that an order of spins or orbitals brings, so the crystal may be unstable against one.", "The crystal's relaxation began in space group C2/m with 12 atoms in the primitive cell, and ended within 0.03 Å of the higher symmetry of space group R-3m.", "No moments survive from a start with parallel spins.", "The band gap is indirect, from the zone-boundary point k = (0.5, 0, 0.5) to the zone-boundary point k = (0, 0.5, 1). The least direct gap lies at a point near k = (0.06, 0.14, 1.12). Here k is in the reciprocal axes of the conventional cell."]}, "run_times": {"relaxation_and_ground_state": ["The learned potential PET-MAD, first guess at the structure, which DFT may not use (12 atoms): 10 s on 4 vCPUs (AMD EPYC).", "r²SCAN single point, 2 runs (12 atoms, spin-polarised): 24 s (45 k-points) and 24 s (36 k-points) on 4 vCPUs (Intel Xeon).", "r²SCAN relaxation, 4 runs (12 atoms): from 14 s (30 k-points, 2 steps) to 31 s (45 k-points, 6 steps) on 4 vCPUs (Intel Xeon), summing to 96 s.", "r²SCAN relaxation (12 atoms, 180 k-points, 2 steps): 8 s on 16 vCPUs (Intel Xeon).", "r²SCAN single point with band energies, 2 runs (12 atoms, 45 k-points): 5 s (bands at 105 k-points) and 7 s (bands at 90 k-points) on 16 vCPUs.", "r²SCAN single point with band energies (12 atoms, 45 k-points, bands at 17 k-points): 17 s on 4 vCPUs (Intel Xeon).", "Together these used 17 vCPU-minutes."]}}